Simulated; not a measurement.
{"formula": "CaGa4O7", "space_group": "C2/c", "property": "point defect", "of": {"defect": "Ga on Ca's site"}, "method": {"name": "DD-RSH-CAM supercell at one k-point, with the atoms held where r²SCAN left them after a search in PBEsol, and corrected for its size", "program": "VASP 6.6.1, with our DFT code for the band gap and the permittivities, and pydefect 0.10.1 for the correction"}, "notes": ["Charges from +1 to −1 were calculated, in a supercell of 96 atoms whose images lie 10.7 Å apart. There, at one mean-value k-point, away from Γ, VASP relaxed eleven defect structures with PBEsol, and then, with r²SCAN, the best at each charge that the defect held. A relaxation stops, often at its first step in the second functional, once it is predicted to gain under 4 meV more in the first or 8 meV in the second, and that gain is counted. One that runs out of steps may have up to 50 meV left. The size correction (after Kumagai and Oba) uses a static permittivity of 7.0 to 15.1 by axis.", "VASP then ran DD-RSH-CAM on four of the defect's structures and on the perfect cell, with the atoms held. Those are the states that were stable in r²SCAN or might become so, and the hybrid hasn't tested any other charge. The valence-band top is the perfect cell's highest level, moved by r²SCAN's step from its k-point to the true top, and the gap of 6.5 eV is DD-RSH-CAM's by our DFT code. DD-RSH-CAM's share of exact exchange falls from 100% at short range to 32% at long range, which is the inverse of the crystal's electronic permittivity, and is half way between at 0.4 Å.", "Only the nearest neighbours are listed, so longer bonds may be left out.", "The remaining notes are on the crystal's structure and ground state.", "The gap in r²SCAN is typically 20 to 30% too narrow, by our tests."], "caution": "Some of these results are doubtful; see the notes after them.", "values": {"host_band_gap_eV": 6.52, "stable_charges": [1, 0, -1], "further_charges_may_be_stable": true, "transition_levels": [{"charges": "+1/0", "above_valence_band_eV": 5.68, "below_conduction_band_eV": 0.84}, {"charges": "0/-1", "above_valence_band_eV": 5.81, "below_conduction_band_eV": 0.71}]}, "structure": {"cell": {"a": 13.113, "b": 9.119, "c": 5.617, "beta": 104.78}, "sites": [["Ca", "4e", 0, 0.2066, 0.25], ["Ga", "8f", 0.121, 0.4365, 0.7447], ["Ga", "8f", 0.16, 0.0852, 0.8134], ["O", "4e", 0, 0.464, 0.25], ["O", "8f", 0.1136, 0.25, 0.6355], ["O", "8f", 0.1141, 0.0659, 0.0935], ["O", "8f", 0.1929, 0.4384, 0.0801]], "relaxed_in": "r²SCAN", "starting_structure": "a measured one from the Crystallography Open Database"}, "ground_state": {"method": "r²SCAN", "program": "our DFT code", "energy_above_hull_meV_per_atom": 0, "magnetic_order": "none"}, "notes_on_the_results": {"notes": ["As the Fermi level rises through the gap, the defect's charge goes from +1 to 0, then −1. (+1/0) lies 5.68 eV above the valence-band top and 0.84 eV below the conduction-band bottom. (0/−1) lies 5.81 eV above the valence-band top and 0.71 eV below the conduction-band bottom.", "Counting from the valence-band top, the study from r²SCAN's energies, in HSE06's gap of 4.5 eV, has (+1/0) at 3.69 eV. That puts (+1/0) 0.79 eV below HSE06's conduction-band bottom. That study's energy at a charge of 0 isn't plain r²SCAN's, whose self-interaction tends to spread a carrier. The trapped electron's energy is taken from its orbital, as calculated in the same structure without that carrier. Not all of that study's levels are settled.", "At a charge of +1, it has 5 O at 2.00 to 2.06 Å, where Ca had 5 O at 2.31 to 2.35 Å. At a charge of 0, with one unpaired electron and 45% of the atoms' spin on one Ga, it has 5 O at 2.14 to 2.19 Å, where Ca had 5 O at 2.31 to 2.35 Å. At a charge of −1, it has 5 O at 2.27 to 2.32 Å, where Ca had 5 O at 2.31 to 2.35 Å.", "With self-interaction taken out, the study in r²SCAN traps an electron 0.79 eV from the conduction-band bottom, at a charge of 0. Methods can differ by half an eV or more on such a carrier, even on one structure.", "At a charge of −1 the extra electrons spread widely from each of the search's usual starting structures that settled in PBEsol, whose conduction band lies too low. So four distorted starting structures were relaxed again at a k-point where that band lies 0.74 eV higher. The lowest structure that kept those electrons localised was relaxed in r²SCAN at the usual k-point, and kept them there too.", "No starting structure put a second electron into the first one's distortion, so a state with two may lie lower than any here, which would deepen its level or add one.", "The charge 0 is stable by only 0.06 eV, which is within this method's error, so it may not be stable at all. In our tests on nine oxides of Zn, Cd or main-group metals, DD-RSH-CAM's gap was always wider than the measured one, by 0.7 eV on average. So this gap may be too wide, and levels may lie nearer one edge or both than is given."], "on_the_method": {"known_error": "This sort of defect wasn't checked systematically, but donors' levels deeper than 0.1 eV were 0.4 eV from measured ones on average, and anion vacancies' 0.2 eV."}}, "run_times": {"this_property": ["Our DFT code, r²SCAN DFPT permittivity and Born charges with their ground state (24 atoms, 32 k-points, further k-points of its own for the field's response): 33 s on 16 vCPUs (AMD EPYC).", "Our DFT code, RPA@r²SCAN dielectric matrix at one q-point with its ground state (24 atoms, 2 k-points, 1,355 empty bands, 150 eV screening cutoff): 48 s on 16 vCPUs (Intel Xeon).", "Our DFT code, DD-RSH-CAM single point (24 atoms, 24 k-points): 67 s on 16 vCPUs (Intel Xeon 6975P-C).", "Our DFT code, DD-RSH-CAM's screened stand-in single point with band energies (24 atoms, 24 k-points, bands at 1 k-point): 2.6 min on 16 vCPUs (AMD EPYC).", "Our DFT code, r²SCAN single point (24 atoms, 32 k-points): 11 s on 4 vCPUs (Intel Xeon 6975P-C).", "Our DFT code, HSE06 single point with band energies (24 atoms, 24 k-points, bands at 1 k-point): 82 s on 16 vCPUs (AMD EPYC).", "Our DFT code, r²SCAN single point with band energies (24 atoms, 60 k-points, bands at 4 k-points): 18 s on 4 vCPUs (Intel Xeon 6975P-C).", "Our DFT code, r²SCAN DFPT Γ-point phonons, permittivity and Born charges with their ground state (24 atoms, 32 k-points, further k-points of its own for the field's response): 77 s on 16 vCPUs (AMD EPYC).", "pydefect, finite-size charge corrections, 16 runs: 2 to 4 s each on 4 vCPUs, summing to 38 s.", "Its runs, timed or not, include those on the perfect crystal, and the semilocal search for the defect's structures."]}}